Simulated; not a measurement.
{"formula": "LaAu2Sn3", "space_group": "C2/m", "property": "Bader charges", "method": {"name": "r²SCAN, with Bader's analysis of the density", "program": "our DFT code", "known_error": "In our tests on over 100 crystals, our DFT code's and VASP's mean charges of an element differed by 0.01 e in the median, and by about 0.3 e at most, in perchlorates, where our DFT code's match a calculation with all the electrons."}, "notes": ["Sites are numbered by element in the order of the structure's list, and are given only where an element's atoms differ by 0.05 e or more.", "A Bader charge is not an oxidation state: in a salt it's usually smaller, and in an alloy it also counts how the atoms share the space.", "Our own script averages the atoms' charges, and gives any maximum of the density on a bond between two like atoms of a non-metal or metalloid to those atoms.", "Electrons between the atoms, as in an electride, count as an atom's unless the density has a maximum there.", "The values leave out spin–orbit coupling.", "The remaining notes are on the crystal's structure and ground state.", "r²SCAN puts grey tin, the reference for Sn, about 0.1 eV per atom too far below white tin, the metal (against the real difference in Mehl et al., arXiv:2010.07168). So a metal's formation energy can be about 0.1 eV too high for each Sn atom, as our fit to measured intermetallics also finds, with a wide scatter. That changes its energy above the hull only where elemental Sn is a competing phase."], "structure": {"cell": {"a": 16.054, "b": 4.859, "c": 9.046, "beta": 120.67}, "sites": [["La", "4i", 0.1372, 0, 0.1784], ["Au", "4i", 0.1862, 0, 0.6114], ["Au", "4i", 0.4807, 0, 0.1386], ["Sn", "4i", 0.0343, 0, 0.6959], ["Sn", "4i", 0.281, 0, 0.9637], ["Sn", "4i", 0.3506, 0, 0.5489]], "relaxed_in": "r²SCAN", "starting_structure": "a calculated one from the Alexandria database"}, "values": {"mean_charges_e": {"La": 1.51, "Au": -1.06, "Sn": 0.2}, "charges_of_unlike_sites_e": {"Sn1": 0.3, "Sn2": 0.0, "Sn3": 0.29}, "mean_basin_volumes_Å3": {"La": 22.8, "Au": 26.7, "Sn": 25.2}}, "ground_state": {"method": "r²SCAN", "program": "our DFT code", "energy_above_hull_meV_per_atom": 61, "magnetic_order": "none"}, "run_times": {"this_property": ["Our DFT code, r²SCAN single point with Bader charges (12 atoms, 300 k-points): 24 s on 16 vCPUs (AMD EPYC)."]}}